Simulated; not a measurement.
{"formula": "Y2Zr3Zn2", "space_group": "R3m", "property": "surface energy and work function", "of": {"face": "(0 1 -1 2)", "terminations": ["Y, with Zr at 0.64 Å beneath it as cut", "Y, with Zr at 0.70 Å beneath it as cut"]}, "method": {"name": "r²SCAN on a slab", "program": "dft", "known_error": "In our r²SCAN tests, work functions were 0.2 eV too low on average and up to 0.7 (37 faces of 16 crystals), and five elements' mean surface energies within 21% of measurement; compounds' are untested."}, "notes": ["The surface stress is rough: in our test on one face of a metal, it went from 0.8 to 1.9 N/m with the mesh and the thickness.", "The cut breaks 15.1 Y–Zr (3.28 to 3.48 Å), 10.1 Y–Zn (2.98 to 3.13 Å), 10.1 Zr–Zr (2.88 to 3.28 Å), 5.0 Y–Y (3.63 Å) and 2.5 Zr–Zn (3.12 Å) bonds per nm², for the two new faces together.", "The slab's two sides differ, so its energy and stress are their means, and any pair of numbers is in the order of the terminations.", "The slab is bare and stoichiometric. A learned potential (PET-OMat) chose its cut and starting positions, from which r²SCAN relaxed it, with its middle held. A reconstruction may have been missed, and no other thickness was tried."], "structure": {"cell": {"a": 4.982, "c": 22.344}, "sites": [["Y", "3a", 0, 0, 0], ["Y", "3a", 0, 0, 0.4324], ["Zr", "3a", 0, 0, 0.1753], ["Zr", "3a", 0, 0, 0.5791], ["Zr", "3a", 0, 0, 0.8448], ["Zn", "3a", 0, 0, 0.2993], ["Zn", "3a", 0, 0, 0.7108]], "relaxed_in": "r²SCAN", "starting_structure": "a calculated one from the Open Quantum Materials Database", "slab": {"atoms": 28, "thickness_A": 16.1, "surface_cell": {"a": 4.98, "b": 7.98, "gamma": 90.0}}}, "values": {"mean_surface_energy_J_per_m2": 1.6, "work_function_eV": [3.19, 2.67], "mean_tensile_surface_stress_averaged_over_directions_N_per_m": 1.8, "outer_atoms_move_out_from_slab_middle_A": [{"Y": -0.16}, {"Y": -0.13}]}, "ground_state": {"method": "r²SCAN", "program": "dft", "energy_above_hull_meV_per_atom": 50, "magnetic_order": "none"}, "notes_on_the_results": {"notes": ["Another cut of this face gives 1.63 J/m², as the mean of its two sides."]}, "run_times": {"this_property": ["The learned potential PET-OMat, first guess at the structure, which DFT may not use (7 atoms): 8 s on 4 vCPUs (Intel Xeon).", "The learned potential PET-OMat, screening and relaxations of candidate slabs, 3 runs (at most 112 atoms): from 46 s (1 face) to 3.6 min (14 faces) on 16 vCPUs (AMD EPYC), summing to 5.3 min.", "r²SCAN relaxation in a fixed cell, 6 runs (cell with vacuum): from 18 s (14 atoms, 64 k-points, 4 steps) to 5.2 min (56 atoms, 20 k-points, 7 steps) on 16 vCPUs (Intel Xeon), summing to 15 min.", "r²SCAN single point, 3 runs: from 51 s (14 atoms, 121 k-points, cell with vacuum) to 3.4 min (7 atoms, 1,309 k-points) on 4 vCPUs (Intel Xeon), summing to 5.8 min.", "r²SCAN single point, 8 runs: from 38 s (28 atoms, 77 k-points, cell with vacuum) to 6.9 min (56 atoms, 42 k-points, cell with vacuum) on 16 vCPUs, summing to 20 min.", "Together these used 11 vCPU-hours.", "These runs were for 6 cuts of its faces together."]}}